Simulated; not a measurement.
{"formula": "Zr3ZnGa3", "space_group": "C2/m", "property": "electric field gradients and quadrupole couplings", "method": {"name": "r²SCAN", "program": "dft", "known_error": "In our tests on 74 crystals, 83 quadrupole couplings of various elements lay typically 10% from the measured ones, and within 25% four times in five, though small ones can be far off."}, "notes": ["The gradients are for atoms at rest. Vzz is the tensor's principal value of largest size. A coupling is the size of eQVzz/h, for the isotope's tabulated quadrupole moment Q (Stone, IAEA, INDC(NDS)-0833, 2021). A site's number counts its element's sites in the structure's order."], "caution": "Some of these results are doubtful; see the notes after them.", "structure": {"cell": {"a": 10.215, "b": 4.007, "c": 13.278, "beta": 109.22}, "sites": [["Zr", "4i", 0.0183, 0, 0.3738], ["Zr", "4i", 0.107, 0, 0.9219], ["Zr", "4i", 0.2398, 0, 0.2238], ["Zn", "4i", 0.2652, 0, 0.6128], ["Ga", "4i", 0.3693, 0, 0.4551], ["Ga", "4i", 0.3853, 0, 0.9263], ["Ga", "4i", 0.4805, 0, 0.7733]], "relaxed_in": "r²SCAN", "starting_structure": "a calculated one from the Alexandria database"}, "values": {"sites": {"Zr1": {"Vzz_1e21_V_per_m2": -4.86, "asymmetry": 0.36, "isotope": "91Zr", "quadrupole_coupling_size_MHz": 20.7, "highest_NQR_line_MHz": 6.06}, "Zr2": {"Vzz_1e21_V_per_m2": 2.71, "asymmetry": 0.24, "isotope": "91Zr", "quadrupole_coupling_size_MHz": 11.5, "highest_NQR_line_MHz": 3.42}, "Zr3": {"Vzz_1e21_V_per_m2": -3.86, "asymmetry": 0.88, "isotope": "91Zr", "quadrupole_coupling_size_MHz": 16.4, "highest_NQR_line_MHz": 4.43}, "Zn": {"Vzz_1e21_V_per_m2": 3.01, "asymmetry": 0.49, "isotope": "67Zn", "quadrupole_coupling_size_MHz": 8.88, "highest_NQR_line_MHz": 2.55}, "Ga1": {"Vzz_1e21_V_per_m2": 5.91, "asymmetry": 0.18, "Vzz_axis": "along a", "isotope": "69Ga", "quadrupole_coupling_size_MHz": 24.5, "highest_NQR_line_MHz": 12.3}, "Ga2": {"Vzz_1e21_V_per_m2": 2.4, "asymmetry": 0.88, "Vzz_axis": "at 47° to its shortest bond (to Ga)", "isotope": "69Ga", "quadrupole_coupling_size_MHz": 9.92, "highest_NQR_line_MHz": 5.57}, "Ga3": {"Vzz_1e21_V_per_m2": 3.82, "asymmetry": 0.91, "Vzz_axis": "at 39° to its shortest bond (to Zn)", "isotope": "69Ga", "quadrupole_coupling_size_MHz": 15.8, "highest_NQR_line_MHz": 8.91}}}, "ground_state": {"method": "r²SCAN", "program": "dft", "energy_above_hull_meV_per_atom": 12, "magnetic_order": "none"}, "notes_on_the_results": {"notes": ["By Löwdin's projections, Ga1's p orbital along the axis of Vzz holds 0.87 electrons, and the two across it 1.01 each on average; Ga2's p orbital along the axis of Vzz holds 0.80 electrons, and the two across it 0.90 each on average; Ga3's p orbital along the axis of Vzz holds 0.83 electrons, and the two across it 0.94 each on average. These counts move charge from anions to cations, so they compare only between sites with like neighbours, and to about 0.03 electron. In our tests an imbalance of under 0.2 electron followed the gradient poorly.", "At Zr1, Zr2, Zr3 and Zn, a coarser mesh of k-points may change the gradient by up to a quarter, or by 0.04 × 10²¹ V/m² where it is small.", "Where the asymmetry is near 1, Vzz's sign and axis say little."]}, "run_times": {"this_property": ["r²SCAN single point with electric field gradients, 2 runs (14 atoms): 24 s (400 k-points) and 37 s (800 k-points) on 16 vCPUs (AMD EPYC).", "r²SCAN single point (14 atoms, 400 k-points): 22 s on 16 vCPUs (AMD EPYC).", "Together these used 22 vCPU-minutes."]}}